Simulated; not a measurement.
{"formula": "Hf3Pt2AuZn3", "space_group": "P-62m", "property": "relaxed structure and formation energy", "method": {"name": "r²SCAN", "program": "our DFT code", "known_error": "On alloys and other crystals with few anions or none in our tests, it missed measured formation enthalpies by 0.05 eV per atom and volumes by 1.5% on average. Its competing phases and elements may have used any of our builds. Put on one zero, their energies agreed within 0.13 meV per atom in nine of ten, but about one magnetic run in fifty ended in another state."}, "notes": ["A learned potential took the relaxation's first steps, and DFT finished it. No distortion of lower symmetry was looked for, except any that an order of spins or orbitals brings, so the crystal may be unstable against one.", "The values with spin–orbit coupling rest on a further run, with no atom moved. All the others leave it out. In our tests on six compounds, our DFT code and VASP differed by 0.01 eV per atom on average in the coupling's effect on the formation energy.", "The hull is built from a list of measured and predicted phases of these elements, in the same method. Most of those were relaxed by a learned potential and then loosely by DFT, which in a few left the potential's cell as it was.", "In our tests the cohesive energies of 22 transition metals missed by 0.4 eV per atom on average, and a compound carries its elements' errors in proportion.", "The states at the Fermi level are averaged over about 0.1 eV.", "The formation energy is relative to hcp Hf, fcc Pt, fcc Au and hcp Zn.", "Our list of phases has no other structure of this formula, so none was compared."], "values": {"formation_energy_eV_per_atom": -0.771, "energy_above_hull_meV_per_atom": 0, "cohesive_energy_eV_per_atom": 5.02, "band_gap_eV": 0.0, "states_at_fermi_level_per_eV_per_atom": 0.59, "unenhanced_sommerfeld_coefficient_mJ_per_K2_per_mol_of_atoms": 1.38, "density_g_per_cm3": 14.11, "volume_Å3_per_atom": 17.24, "magnetic_order": "none", "formation_energy_with_spin_orbit_eV_per_atom": -0.783, "band_gap_with_spin_orbit_eV": 0.0, "states_at_fermi_level_with_spin_orbit_per_eV_per_atom": 0.59, "dimensions_of_bonding": 3, "is_polar": false, "nearest_neighbours_Å": {"Au–Zn": 2.61, "Pt–Zn": 2.66, "Hf–Pt": 2.79}, "neighbours": {"Hf": "4 Pt at 2.79 Å, 1 Au at 2.90 Å, 6 Zn (2 at 2.91 and 4 at 3.09 Å) and 2 Hf at 3.42 Å", "Pt": "3 Zn at 2.66 Å and 6 Hf at 2.79 Å", "Au": "6 Zn at 2.61 Å and 3 Hf at 2.90 Å", "Zn": "2 Au at 2.61 Å, 2 Pt at 2.66 Å and 6 Hf (2 at 2.91 and 4 at 3.09 Å)"}, "shortest_distances_of_other_pairs_Å": {"Zn–Zn": 3.42, "Pt–Pt": 3.42, "Au–Au": 3.42}, "lowest_mixture_of_other_formulas": [{"formula": "HfPtZn", "space_group": "Cmcm", "share_of_atoms": 0.667, "formation_energy_eV_per_atom": -0.908, "structure_is_by_analogy": true}, {"formula": "HfAuZn", "space_group": "P-62m", "share_of_atoms": 0.333, "formation_energy_eV_per_atom": -0.469, "structure_is_from": "OQMD"}], "energy_above_that_mixture_meV_per_atom": -9}, "structure": {"cell": {"a": 7.234, "c": 3.425}, "sites": [["Hf", "3f", 0.4014, 0, 0], ["Pt", "2d", "1/3", "2/3", 0.5], ["Au", "1a", 0, 0, 0], ["Zn", "3g", 0.7272, 0, 0.5]], "relaxed_in": "r²SCAN", "before_relaxation": {"source": "a calculated one from the Open Quantum Materials Database", "space_group": "P-62m", "cell": {"a": 7.347, "c": 3.361}, "sites": [["Hf", "3f", 0.396, 0, 0], ["Pt", "2d", "1/3", "2/3", 0.5], ["Au", "1a", 0, 0, 0], ["Zn", "3g", 0.7214, 0, 0.5]]}}, "notes_on_the_results": {"notes": ["The relaxed crystal is itself among the listed phases, one from OQMD.", "No lower state came from starting with parallel or opposed spins."]}, "run_times": {"relaxation_and_ground_state": ["The learned potential PET-MAD, first guess at the structure, which DFT may not use (9 atoms): 17 s on 4 vCPUs (AMD EPYC).", "Our DFT code, r²SCAN single point, 9 runs: from 10 s (9 atoms, 250 k-points, light settings) to 39 s (18 atoms, 5×5×5 k-mesh, spin-polarised, light settings) on 4 vCPUs (AMD EPYC), summing to 3.4 min.", "Our DFT code, r²SCAN single point, 3 runs (18 atoms, 180 k-points, spin-polarised, light settings): 27 to 46 s each on 16 vCPUs (AMD EPYC), summing to 1.8 min.", "Our DFT code, r²SCAN relaxation (9 atoms, 275 k-points, 5 steps): 26 s on 4 vCPUs (AMD EPYC).", "Our DFT code, r²SCAN relaxation (9 atoms, 735 k-points, 6 steps): 13 s on 16 vCPUs (AMD EPYC).", "Our DFT code, r²SCAN single point with band energies (9 atoms, 432 k-points, bands at 140 k-points): 12 s on 16 vCPUs (AMD EPYC).", "Our DFT code, r²SCAN single point with density of states (9 atoms, 144 k-points, 1,152-point k-mesh for the density of states): 22 s on 4 vCPUs (AMD EPYC).", "Our DFT code, r²SCAN+SOC single point with density of states (9 atoms, 144 k-points, 1,152-point k-mesh for the density of states): 27 s on 16 vCPUs (AMD EPYC).", "Together these used 61 vCPU-minutes."]}}